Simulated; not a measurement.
{"material": "amorphous B₄₉N₂₇Si₁₈C₆ at 2.467 g/cm³", "family": "covalent amorphous films", "design": {"base": "B", "second": "N", "second_percent": 27, "third": "C", "third_percent": 6, "fourth": "Si", "fourth_percent": 18, "packing": 86}, "nominal_atomic_percent": {"B": 49.0, "C": 6.0, "N": 27.0, "Si": 18.0}, "method": "Learned potentials (NEPs) cooled 6 melts of about 100 atoms (starting temperature 3500 to 4000 K) at 7.6 to 30 K/ps, at the design's density. Of several coolings of each, the amorphous one of lowest energy was annealed by the learned potential PET-MAD. The amorphous ones were 6 from NEP89. r²SCAN+rVV10 then relaxed each glass's atoms at 0 K. Springs hindered gas molecules from forming while it was hot, and where there is Si they also hinder any O from bonding to C or H. The density is an input. So fast a quench leaves far more dangling bonds than a real film has, and the composition may really crystallise or unmix. VASP then calculated the cells in r²SCAN+rVV10 at one k-point, without spin. A learned potential proposes how the ions follow a strain or a field, and directions in which it slides are pinned. That can leave one cell's modulus a fifth too high. The moduli are Voigt's averages, an upper bound. Neighbours are counted within 0.4 Å of the sum of their covalent radii but not across four-membered rings, and their means are over the atoms other than hydrogen. The mean bond length averages each kind of bond's median, and leaves out bonds to hydrogen. The formation energy is from the elements' crystals and molecules, with no correction. The electrons' responses are plain r²SCAN's. The spectrum is of independent electrons on a finer mesh, with the empty bands raised by HSE06's shift. The index is at 633 nm, from ε∞ in a finite field, with that spectrum's dispersion.", "check_against_measurements": {"summary": "Against measurements on deposited films, at their measured densities, this method's mean error, and its root-mean-square error in a change, were: Young's modulus 15% high and 31% (9 cases, and 4 with no value); index 31% high and 76% (10 cases, and 7 with no value); dielectric constant κ 4% low and 23% (13 cases, and 1 with no value). Over amorphous materials of all sorts, they were 1% high and 2% for 50 bond lengths, and 1% high and 13% for 53 coordination numbers. The index did no better than predicting no change. No formation energy or thermal conductivity was compared.", "properties": {"Young's modulus": {"bar": "missed, with an error in a change of 31%, against a bar of 22% and 143% for predicting no change", "least_change_taken_as_resolved": "37%"}, "dielectric constant κ": {"bar": "missed, with an error in a change of 23%, against a bar of 15% and 40% for predicting no change", "least_change_taken_as_resolved": "27%"}, "mean bond length": {"bar": "missed, with an error in a change of 2.7% among films, against a bar of 2% and 22% for predicting no change", "least_change_taken_as_resolved": "4%"}, "mean coordination number": {"bar": "missed, with an error in a change of 13% (15% among films), against a bar of 10% and 69% for predicting no change", "least_change_taken_as_resolved": "17%"}}, "failed": {"refractive index": "an error in a change of 76%, against a bar of 3.5% and 18% for predicting no change"}}, "density_g_per_cm3": {"mean": 2.467, "standard_error": 0.0, "cells": 6}, "youngs_modulus_gpa": {"mean": 227.77, "standard_error": 6.89, "cells": 6}, "mean_coordination": {"mean": 3.957, "standard_error": 0.031, "cells": 6}, "mean_bond_length_angstrom": {"mean": 1.733, "standard_error": 0.002, "cells": 6}, "formation_energy_ev_per_atom": {"mean": -0.3, "standard_error": 0.013, "cells": 6}, "pressure_gpa": {"mean": -1.324, "standard_error": 0.871, "cells": 6}, "neighbours": {"B": {"B": {"number": 2.367, "median_distance_angstrom": 1.781}, "C": {"number": 0.337, "median_distance_angstrom": 1.588}, "N": {"number": 1.031, "median_distance_angstrom": 1.472}, "Si": {"number": 0.558, "median_distance_angstrom": 2.051}}, "C": {"B": {"number": 2.75, "median_distance_angstrom": 1.588}, "Si": {"number": 1.222, "median_distance_angstrom": 1.864}}, "N": {"B": {"number": 1.87, "median_distance_angstrom": 1.472}, "Si": {"number": 1.29, "median_distance_angstrom": 1.759}}, "Si": {"B": {"number": 1.519, "median_distance_angstrom": 2.051}, "C": {"number": 0.407, "median_distance_angstrom": 1.864}, "N": {"number": 1.935, "median_distance_angstrom": 1.759}, "Si": {"number": 0.37, "median_distance_angstrom": 2.41}}}, "notes_on_the_results": {"remarks": ["Cell 1 gave no response to a field. Its gap in r²SCAN is under 0.25 eV, which is too narrow for a finite field.", "Cell 2 gave no response to a field. Its ε∞ was very uneven or far too large, as a level in the gap can make it, and is left out.", "Cell 3 gave no response to a field. Its ε∞ was very uneven or far too large, as a level in the gap can make it, and is left out.", "Cell 4 gave no response to a field. Its ε∞ was very uneven or far too large, as a level in the gap can make it, and is left out.", "HSE06's highest filled and lowest empty levels at Γ, which may be a defect's, lie 0.51, 0.88, 1.14, 0.80 eV apart in the cells. It puts the six levels on each side of the gap 0.54 eV further apart, on average, than r²SCAN does."]}, "run_times": ["melt and quenches on learned NEPs in LAMMPS, and an anneal on PET-MAD-S 1.6, 6 runs (100 atoms): 6,175 to 6,387 s each on 4 vCPUs (AMD EPYC).", "r²SCAN+rVV10 relaxation in VASP, 6 runs (100 atoms): 437 to 1,070 s each on 16 vCPUs (AMD EPYC, Intel Xeon).", "r²SCAN response to a field in VASP, with no result: 64 s on 16 vCPUs (AMD EPYC).", "r²SCAN+rVV10 elastic constants in VASP, 6 runs (100 atoms): 476 to 1,314 s each on 16 vCPUs (AMD EPYC, Intel Xeon).", "HSE06 levels in VASP, 4 runs (100 atoms): 56 to 113 s each on 16 vCPUs (AMD EPYC).", "r²SCAN optical spectrum in VASP, 4 runs (100 atoms): 206 to 463 s each on 16 vCPUs (AMD EPYC, Intel Xeon).", "r²SCAN response to a field in VASP, 3 runs (100 atoms): 968 to 1,512 s each on 16 vCPUs (AMD EPYC).", "r²SCAN+rVV10 force constants in VASP, 3 runs (100 atoms): 589 to 650 s each on 16 vCPUs (AMD EPYC, Intel Xeon)."]}